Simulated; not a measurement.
{"formula": "Zn3In2S6", "space_group": "P3m1", "property": "one free layer's structure and bands, and the energy to peel it off the crystal", "method": {"name": "r²SCAN+rVV10", "program": "dft", "known_error": "In our tests its exfoliation energies lay within the wide scatter of measurements for three crystals and 35% under the one measurement for a fourth, and of gapless layers only graphene has been compared, whose work function it put 0.3 eV too low."}, "notes": ["The layer is polar, so its work functions are for its lower face and then its upper one, by the heights in its structure.", "The layer's values leave out spin–orbit coupling.", "The layer was relaxed with about 14 Å of vacuum between its images, keeping its symmetry, and wasn't tested for distortions or unstable vibrations. Its cell is converged to about 0.3% by its stress, with any steps made between relaxations in fixed cells.", "The space group and the ground state are the bulk crystal's, as are the sizes of the errors in the later notes, though their warnings about the method hold for the layer too."], "caution": "Some of these results are doubtful; see the notes after them.", "values": {"exfoliation_energy_meV_per_Å2": 58.9, "exfoliation_energy_meV_per_atom": 69, "exfoliation_energy_from_a_better_stacking_meV_per_Å2": 62.0, "layer_band_gap_eV": 0.0, "layer_states_at_fermi_level_per_eV_per_atom": 0.33, "layer_work_function_eV": [7.44, 3.52], "layer_step_in_vacuum_level_eV": 3.91, "layer_magnetic_order": "none", "layer_thickness_between_outermost_nuclei_Å": 15.71, "layer_strain_when_freed_percent": -0.4, "layer_spacing_in_the_crystal_Å": 18.16, "shortest_contact_between_layers_Å": 3.31}, "structure": {"free_layer": {"layer_group_in_its_standard_setting": "p3m1", "cell": {"a": 3.842, "b": 3.842, "gamma": 120.0}, "columns": ["element", "x", "y", "height_Å"], "atoms": [["Zn", 0.3333, 0.6667, -7.233], ["Zn", 0.0, 0.0, -4.175], ["Zn", 0.3333, 0.6667, 3.341], ["In", 0.6667, 0.3333, -0.385], ["In", 0.0, 0.0, 6.722], ["S", 0.0, 0.0, -7.854], ["S", 0.3333, 0.6667, -4.729], ["S", 0.0, 0.0, -1.683], ["S", 0.3333, 0.6667, 1.123], ["S", 0.0, 0.0, 4.231], ["S", 0.3333, 0.6667, 7.854]], "relaxed_in": "r²SCAN+rVV10"}, "bulk_crystal": {"cell": {"a": 3.859, "c": 18.157}, "sites": [["Zn", "1a", 0, 0, 0], ["Zn", "1a", 0, 0, 0.4222], ["Zn", "1b", "1/3", "2/3", 0.5892], ["In", "1b", "1/3", "2/3", 0.1845], ["In", "1c", "2/3", "1/3", 0.7957], ["S", "1a", 0, 0, 0.2401], ["S", "1a", 0, 0, 0.556], ["S", "1a", 0, 0, 0.8764], ["S", "1b", "1/3", "2/3", 0.046], ["S", "1b", "1/3", "2/3", 0.3848], ["S", "1b", "1/3", "2/3", 0.7232]], "relaxed_in": "r²SCAN+rVV10", "starting_structure": "a calculated one from the Materials Project"}}, "ground_state": {"method": "r²SCAN+rVV10", "program": "dft", "energy_above_hull_meV_per_atom": 78, "magnetic_order": "none"}, "notes_on_the_results": {"notes": ["By an estimate from runs of rigid layers, the crystal would gain 3.1 meV/Å² by sliding its layers to another stacking.", "The shortest contact between the crystal's layers is Zn–S, which may be partly a chemical bond, unlike those in the van der Waals crystals of our tests.", "The remaining notes are on the crystal's structure and ground state.", "In r²SCAN+rVV10, a gap as narrow as this crystal's is often half the real one, or less."]}, "run_times": {"this_property": ["r²SCAN+rVV10 single point, 6 runs (11 atoms): from 11 s (128 k-points) to 88 s (64 k-points, spin-polarised, cell with vacuum) on 4 vCPUs, summing to 3.8 min.", "r²SCAN+rVV10 single point, 2 runs (11 atoms): 10 s (128 k-points) and 21 s (225 k-points, cell with vacuum) on 16 vCPUs.", "r²SCAN+rVV10 relaxation in a fixed cell, 3 runs (11 atoms, 64 k-points, cell with vacuum): from 37 s to 50 s (both of those: 5 steps) on 16 vCPUs (Intel Xeon), summing to 2.2 min.", "r²SCAN+rVV10 single point with band energies (11 atoms, 225 k-points, bands at 121 k-points, cell with vacuum): 23 s on 16 vCPUs (AMD EPYC).", "Together these used 64 vCPU-minutes."]}}